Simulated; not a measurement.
{"formula": "Pd4Au5Ga", "space_group": "C2/m", "property": "Mössbauer parameters", "of": {"nucleus": "197Au"}, "method": {"name": "r²SCAN", "program": "dft", "known_error": "Those of linear gold(I) were 11 to 38% too small, and those of square-planar gold(III) up to 1.9 mm/s off, most of all where the measured one is near zero."}, "notes": ["Spin–orbit coupling is left out, which can move the gradients at and beside Au. In our tests it moved some heavy elements' by next to nothing, and Bi's in Bi₂Se₃ by over half."], "caution": "Some of these results are doubtful; see the notes after them.", "structure": {"cell": {"a": 14.483, "b": 4.202, "c": 5.632, "beta": 109.13}, "sites": [["Pd", "4i", 0.1873, 0, 0.591], ["Pd", "4i", 0.4151, 0, 0.2445], ["Au", "2a", 0, 0, 0], ["Au", "4i", 0.2069, 0, 0.1006], ["Au", "4i", 0.3896, 0, 0.721], ["Ga", "2c", 0, 0, 0.5]], "relaxed_in": "r²SCAN", "starting_structure": "a calculated one from the Alexandria database"}, "values": {"sites": {"Au1": {"isomer_shift_mm_per_s": null, "quadrupole_splitting_mm_per_s": 1.52, "Vzz_1e21_V_per_m2": 14.1, "asymmetry": 0.34, "Vzz_axis": "along c (towards a neighbouring Ga)"}, "Au2": {"isomer_shift_mm_per_s": null, "quadrupole_splitting_mm_per_s": 0.38, "Vzz_1e21_V_per_m2": 3.4, "asymmetry": 0.59, "Vzz_axis": "at 52° to its shortest bond (to Pd)"}, "Au3": {"isomer_shift_mm_per_s": null, "quadrupole_splitting_mm_per_s": 0.27, "Vzz_1e21_V_per_m2": 2.41, "asymmetry": 0.55, "Vzz_axis": "towards a neighbouring Pd"}}}, "ground_state": {"method": "r²SCAN", "program": "dft", "energy_above_hull_meV_per_atom": 30, "magnetic_order": "none"}, "notes_on_the_results": {"notes": ["The parameters are for atoms at rest. Velocities are for the γ ray of 77.3 keV. The splitting has the sign of eQVzz, for the ground level's tabulated quadrupole moment Q of +547 mb (Stone, IAEA, INDC(NDS)-0833, 2021). A site's number counts its element's sites in the structure's order.", "At Au1 the isomer shift comes out as +0.09 mm/s.", "At Au2 the isomer shift comes out as +0.16 mm/s.", "At Au2, a coarser mesh of k-points changes the quadrupole splitting by 0.03 mm/s.", "At Au3 the isomer shift comes out as +0.57 mm/s.", "At Au3, a coarser mesh of k-points changes the quadrupole splitting by 0.03 mm/s.", "By Löwdin's projections in the DFT code, Au1's d orbitals hold 9.71 electrons, and dxy + dx²−y² − (dxz + dyz)/2 − dz² is +0.04, with z along the axis of Vzz; Au2's d orbitals hold 9.75 electrons, and dxy + dx²−y² − (dxz + dyz)/2 − dz² is 0.00, with z along the axis of Vzz; Au3's d orbitals hold 9.73 electrons, and dxy + dx²−y² − (dxz + dyz)/2 − dz² is 0.00, with z along the axis of Vzz. These counts move charge from anions to cations, so they compare only between sites with like neighbours, and to about 0.03 electron. A positive imbalance makes Vzz more positive, but uneven p orbitals, which aren't counted, often outweigh it.", "The isomer shift is against a source in Pt, from the density at the nucleus by a straight line that is fitted to the measured shifts of 12 sites. It misses those by nearly a fifth of their range, so the shift isn't given as a value."]}, "run_times": {"this_property": ["r²SCAN single point with electric field gradients (10 atoms, 2,560 k-points): 76 s on 16 vCPUs (Intel Xeon).", "r²SCAN single point with electric field gradients on a coarser k-mesh as a check (10 atoms, 1,296 k-points): 56 s on 16 vCPUs (Intel Xeon).", "r²SCAN single point (10 atoms, 576 k-points): 22 s on 16 vCPUs (AMD EPYC).", "Together these used 41 vCPU-minutes."]}}